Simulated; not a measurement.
{"formula": "KCoRuCl6", "space_group": "C2", "property": "magnetic ground state among collinear orders", "method": {"name": "r²SCAN+U+rVV10 (U = 2.3 eV on Co)", "program": "dft", "known_error": "On oxides and halides with a U in our tests, it told rightly whether a magnet has a net moment or is an antiferromagnet in 158 of 184, missed measured ordered moments by 0.3 μB on average, and gave an order to 10 of 11 that really have none. Its competing phases and elements may have used any of our builds. Put on one zero, their energies agreed within 0.13 meV per atom in nine of ten, but about one magnetic run in fifty ended in another state."}, "notes": ["The moments are spins alone, and a site's is that within a sphere whose radius is about 0.4 of its atom's shortest bond. That holds only a third to three quarters of a 4d or 5d ion's spin.", "A label such as Cl3 counts that element's sites, in the structure's order.", "The crystal's structure is within 0.1 Å of space group P312.", "With a U, an order of the d orbitals can distort a crystal far more than it really does."], "caution": "Some of these results are doubtful; see the notes after them.", "values": {"magnetic_order": "antiferromagnetic", "kind_of_order_is_decided_in_this_method": false, "net_moment_μB_per_formula_unit": 0.0, "site_moments_μB": {"Co": [2.67, -2.67], "Ru": [0.71, -0.71], "Cl3": [0.03, -0.03], "Cl2": [0.07, -0.07]}, "list_of_orders": [{"order": "the ground state's order (spins opposed in none of the Co–Ru pairs at 3.58 Å, all at 3.61 Å and all of the Co–Co pairs at 6.87 Å)", "energy_meV_per_magnetic_atom": -2.8}, {"order": "spins opposed in none of the Co–Ru pairs at 3.58 Å, all at 3.61 Å and none of the Co–Co pairs at 6.87 Å", "energy_meV_per_magnetic_atom": -2.7}, {"order": "spins opposed in half of the Co–Ru pairs at 3.58 Å, all at 3.61 Å and none of the Co–Co pairs at 6.87 Å", "energy_meV_per_magnetic_atom": -1.9}, {"order": "spins opposed in all of the Co–Ru pairs at 3.58 Å, all at 3.61 Å and all of the Co–Co pairs at 6.87 Å", "energy_meV_per_magnetic_atom": -1.4}, {"order": "Co opposed to Ru (spins opposed in all of the Co–Ru pairs at 3.58 Å, all at 3.61 Å and none of the Co–Co pairs at 6.87 Å)", "energy_meV_per_magnetic_atom": -1.4}, {"order": "parallel spins", "energy_meV_per_magnetic_atom": 0}]}, "structure": {"cell": {"a": 6.223, "b": 10.75, "c": 6.866, "beta": 90.53}, "sites": [["K", "2a", 0, 0, 0], ["Co", "2b", 0, 0.6691, 0.5], ["Ru", "2b", 0, 0.3331, 0.5], ["Cl", "4c", 0.1285, 0.4974, 0.7019], ["Cl", "4c", 0.1745, 0.1875, 0.6998], ["Cl", "4c", 0.1877, 0.8215, 0.6981]], "relaxed_in": "r²SCAN+U+rVV10 (U = 2.3 eV on Co)", "starting_structure": "a calculated one from the Alexandria database"}, "ground_state": {"method": "r²SCAN+U+rVV10", "program": "dft", "energy_above_hull_meV_per_atom": 34}, "notes_on_the_results": {"notes": ["By their coarse meshes of k-points, the list's energies can be several meV off.", "The crystal's relaxation began in space group P312 with 9 atoms in the primitive cell, and didn't keep that symmetry.", "The magnetic order is undecided, since the lowest states are too close to rank with confidence. One of them has a net moment of 2.0 μB per formula unit, and the values are for another. Spins are parallel out to 3.58 Å, and opposed in all of the Co–Ru pairs at 3.61 Å.", "This is the lowest state found from 13 collinear starts. The list's distances and energies, per Co or Ru atom, are from rougher runs with fewer k-points, on the structure relaxed from parallel spins. With the full k-points, and relaxed only where that promised a gain, this state lies 2.8 meV per Co or Ru atom below parallel spins. Relaxing this order promised next to no gain, so its structure is the one to which the parallel start relaxed. The gap depends on the order: in r²SCAN+U+rVV10 and on the same k-points, another state, with a net moment of 2.0 μB per formula unit, has a gap that is 0.12 eV narrower. The list leaves out further states, from −1.9 up.", "The electrons with a U may settle in several states, and this is the lowest that a search found in this cell. The orbitals with a U have less symmetry than the starting structure, and the atoms were free to follow. A run that starts from free atoms' orbitals, with high parallel spins, ends instead in a metal. That lies 86 meV per atom above the lowest state that a search of the orbitals finds, with both on a starting guess that a learned potential had relaxed and DFT hadn't.", "The crystal has moments on Ru, which has no U, and in our tests on such compounds the gap in r²SCAN+U+rVV10 was typically a third of HSE06's.", "The ground state leaves out spin–orbit coupling, which is strong on Ru, and can change or remove the moments, and with them the order and any gap."]}}